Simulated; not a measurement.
{"formula": "LaBiOS2", "space_group": "P4/nmm", "property": "large polarons", "method": {"name": "r²SCAN+rVV10, by Fröhlich's model and Feynman's solution of it, from the band masses, the Born charges and the vibrations at Γ, with the response to a field in r²SCAN", "program": "dft", "known_error": "In our tests on six simple semiconductors and halides, the electrons' coupling lay within 20% of the value that follows from measurements in five (listed by Devreese, arXiv:cond-mat/0004497) and was half of it in CuCl (whose measured phonon we took from memory), and holes, edges of d or f bands and compounds of Pb, Bi or Po weren't tested."}, "notes": ["The values leave out spin–orbit coupling.", "The remaining notes are on the crystal's structure and ground state.", "The ground state's two gaps alone don't show whether spin–orbit coupling has inverted the bands.", "Without spin–orbit coupling, the gap in r²SCAN+rVV10 of a compound of Pb, Bi or Po can be far wider than the real one, as it is in PbTe and Bi₂Te₃.", "With spin–orbit coupling a gap in r²SCAN+rVV10 is usually too narrow, unless the bands are inverted, so it needn't be nearer the real one than the gap without."], "caution": "Some of these results are doubtful; see the notes after them.", "structure": {"origin_choice": 2, "cell": {"a": 4.031, "c": 13.976}, "sites": [["La", "2c", 0.25, 0.25, 0.0895], ["Bi", "2c", 0.25, 0.25, 0.6303], ["O", "2a", 0.75, 0.25, 0], ["S", "2c", 0.25, 0.25, 0.3902], ["S", "2c", 0.25, 0.25, 0.8084]], "relaxed_in": "r²SCAN+rVV10", "starting_structure": "a calculated one from the Materials Project"}, "values": {"electron_frohlich_coupling": null, "electron_polaron_binding_meV": null, "electron_polaron_mass_m_e": null, "hole_frohlich_coupling": null, "hole_polaron_binding_meV": null, "hole_polaron_mass_m_e": null, "mean_longitudinal_polar_phonon_meV": null}, "ground_state": {"method": "r²SCAN+rVV10", "program": "dft", "energy_above_hull_meV_per_atom": 0, "magnetic_order": "none"}, "notes_on_the_results": {"notes": ["A vibration at Γ is imaginary, at 74i cm⁻¹, so the crystal would distort. That vibration's kinetic energy is 85% S and 15% Bi. The model can't be solved with that vibration. ε∞, which doesn't depend on the vibrations, is 11.68.", "The remaining notes are on the crystal's structure and ground state.", "Learned potentials relaxed some other structures of this formula and put them higher, and DFT didn't calculate them, so one may still be lower."]}, "run_times": {"this_property": ["r²SCAN+rVV10 finite-difference Γ-point phonons with their ground state (10 atoms, 128 k-points): 1.8 min on 16 vCPUs (AMD EPYC).", "r²SCAN DFPT permittivity and Born charges with their ground state (10 atoms, 128 k-points, 672-point k-mesh for the field's response in a reduced basis): 2.9 min on 16 vCPUs (AMD EPYC).", "r²SCAN+rVV10 single point with band energies, 2 runs (10 atoms, 36 k-points, bands at 99 k-points): 6 to 8 s each on 16 vCPUs.", "r²SCAN+rVV10 single point with band energies, 3 runs (10 atoms, 36 k-points): from 7 s (bands at 1 k-point) to 8 s (bands at 3 k-points) on 4 vCPUs (AMD EPYC), summing to 22 s.", "Together these used 79 vCPU-minutes."]}}